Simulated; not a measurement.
{"formula": "C18H15CrNO3", "space_group": "P-1", "property": "point defect", "of": {"defect": "N vacancy"}, "method": {"name": "HSE06 supercell at one k-point, with the atoms held where r²SCAN+rVV10 left them after a search in PBEsol, and corrected for its size", "program": "VASP 6.6.1, with our DFT code for the band gap and the permittivities, and pydefect 0.10.1 for the correction", "known_error": "Seven anion vacancies' levels were 0.5 eV from measured ones on average."}, "notes": ["Charges from +3 to −1 were calculated, in a supercell of 152 atoms whose images lie 10.8 Å apart. There, at one mean-value k-point, away from Γ, VASP relaxed 15 defect structures with PBEsol, and then, with r²SCAN+rVV10, the best at each charge that the defect held. A relaxation stops, often at its first step in the second functional, once it is predicted to gain under 4 meV more in the first or 8 meV in the second, and that gain is counted. One that runs out of steps may have up to 50 meV left. The size correction (after Kumagai and Oba) uses a static permittivity of 3.2 to 3.6 by axis.", "The remaining notes are on the crystal's structure and ground state.", "In a crystal of molecules, the gap in r²SCAN+rVV10 was typically 35 to 45% narrower than by G₀W₀ in our tests."], "caution": "Some of these results are doubtful; see the notes after them.", "values": {"stable_charges": null, "transition_levels": null}, "structure": {"cell": {"a": 7.853, "b": 10.054, "c": 10.762, "alpha": 92.39, "beta": 110.73, "gamma": 107.06}, "sites": [["N", "2i", 0.0404, 0.3791, 0.2054], ["H", "2i", 0.0699, 0.9368, 0.4097], ["H", "2i", 0.0721, 0.1541, 1.0163], ["H", "2i", 0.1019, 0.6754, 0.0205], ["H", "2i", 0.0969, 0.0255, 0.8231], ["H", "2i", 0.117, 0.8557, 0.6132], ["H", "2i", 0.1569, 0.3247, 0.576], ["H", "2i", 0.1826, 0.8096, 0.8476], ["H", "2i", 0.2481, 0.7647, 0.449], ["H", "2i", 0.2201, 0.5085, 0.0619], ["H", "2i", 0.2597, 0.559, 0.7944], ["H", "2i", 0.2844, 0.3914, 0.8501], ["H", "2i", 0.35, 0.5381, 0.519], ["H", "2i", 0.4333, 0.6547, 0.3543], ["H", "2i", 0.4261, 0.6616, 0.1187], ["H", "2i", 0.4201, 0.3746, 0.2122], ["Cr", "2i", 0.292, 0.9383, 0.2351], ["C", "2i", 0.0058, 0.1729, 0.9147], ["C", "2i", 0.0201, 0.1004, 0.8066], ["C", "2i", 0.0285, 0.7603, 0.6321], ["C", "2i", 0.0636, 0.7353, 0.7633], ["C", "2i", 0.0733, 0.8768, 0.3253], ["C", "2i", 0.0955, 0.7295, 0.1069], ["C", "2i", 0.1221, 0.3393, 0.4718], ["C", "2i", 0.1744, 0.7801, 0.3476], ["C", "2i", 0.1859, 0.4744, 0.3056], ["C", "2i", 0.1878, 0.7059, 0.238], ["C", "2i", 0.2308, 0.4587, 0.4404], ["C", "2i", 0.3004, 0.6036, 0.2661], ["C", "2i", 0.359, 0.0306, 0.1084], ["C", "2i", 0.3459, 0.4902, 0.82], ["C", "2i", 0.3534, 0.5651, 0.1482], ["C", "2i", 0.3786, 0.1107, 0.3365], ["C", "2i", 0.468, 0.075, 0.6944], ["C", "2i", 0.4789, 0.4748, 0.1829], ["O", "2i", 0.3164, 0.0875, 0.6493], ["O", "2i", 0.4058, 0.0954, 0.0324], ["O", "2i", 0.434, 0.2221, 0.4]], "relaxed_in": "r²SCAN+rVV10", "starting_structure": "a measured one from the Crystallography Open Database"}, "ground_state": {"method": "r²SCAN+rVV10", "program": "our DFT code", "energy_above_hull_meV_per_atom": 273, "magnetic_order": "none"}, "notes_on_the_results": {"notes": ["VASP then ran HSE06 on three of the defect's structures and on the perfect cell, with the atoms held. Those are the states that were stable in r²SCAN or might become so, and the hybrid hasn't tested any other charge. The valence-band top is the perfect cell's highest level, moved by r²SCAN's step from its k-point to the true top, and the gap of 4.0 eV is HSE06's by our DFT code.", "Its levels in HSE06 aren't settled, since not every run finished soundly.", "Counting from the valence-band top, the study from r²SCAN+rVV10's energies, in the same gap, has (0/−1) at 2.36 eV.", "These further numbers aren't settled. By HSE06's own states, at 0 and −1, (0/−1) lies 1.62 eV below the conduction-band bottom.", "The remaining notes are on the crystal's structure and ground state.", "Its volume ends 5% smaller than in the measured structure from which it began. The calculation leaves out thermal and zero-point expansion."]}, "run_times": {"this_property": ["Our DFT code, r²SCAN single point, 2 runs (76 atoms): 13 s (18 k-points) and 30 s (60 k-points) on 16 vCPUs (Intel Xeon).", "Our DFT code, r²SCAN single point with band energies, 3 runs (76 atoms): from 33 s (18 k-points, bands at 30 k-points) to 82 s (18 k-points, bands at 96 k-points) on 16 vCPUs (Intel Xeon), summing to 2.5 min.", "Our DFT code, HSE06 single point with band energies (76 atoms, 12 k-points, bands at 2 k-points): 4.7 min on 32 vCPUs (Intel Xeon).", "Our DFT code, r²SCAN DFPT Γ-point phonons, permittivity and Born charges with their ground state (76 atoms, 18 k-points, further k-points of its own for the field's response): 5.8 min on 16 vCPUs (Intel Xeon).", "pydefect, finite-size charge corrections, 16 runs: 2 to 4 s each on 4 vCPUs, summing to 40 s.", "Its runs, timed or not, include those on the perfect crystal, and the semilocal search for the defect's structures."]}}